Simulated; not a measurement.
{"formula": "C17H9ClO3", "space_group": "P-1", "property": "relaxed structure and formation energy", "method": {"name": "r²SCAN+rVV10", "program": "dft", "known_error": "On molecular and organic crystals with hydrogen in our tests, none with a Hubbard U, it put 14 formation energies 0.1 eV per atom below their measured enthalpies, and made volumes 5% too small, on average. Its competing phases and elements may have used any of our builds. Put on one zero, their energies agreed within 0.13 meV per atom in nine of ten, but about one magnetic run in fifty ended in another state."}, "notes": ["The hull is built from a list of measured and predicted phases of these elements, in the same method. Most of those were relaxed by a learned potential and then loosely by DFT, which in a few left the potential's cell as it was.", "The formation energy leaves out zero-point energy, which matters with so much hydrogen.", "The cohesive energy is relative to free atoms, and not to free molecules.", "An organic compound can lie far above the hull and still keep, since its bonds change only over high barriers.", "The groups are judged by their atoms' distances, and leave out bonds to metals.", "A label such as C1 counts that element's sites, in the structure's order.", "The formation energy is relative to graphite, H₂ molecules, O₂ molecules and Cl₂ molecules.", "Our list of phases has no other structure of this formula, so none was compared.", "In a crystal of molecules, the gap in r²SCAN+rVV10 was typically 35 to 45% narrower than by G₀W₀ in our tests."], "values": {"formation_energy_eV_per_atom": -0.136, "energy_above_hull_meV_per_atom": 265, "cohesive_energy_eV_per_atom": 5.53, "band_gap_eV": 2.62, "gap_is_direct": false, "least_direct_gap_eV": 2.67, "density_g_per_cm3": 1.53, "volume_Å3_per_atom": 10.7, "magnetic_order": "none", "covalent_groups_of_non_metals_per_formula_unit": {"C17H9ClO3": 1}, "dimensions_of_bonding": 0, "is_polar": false, "nearest_neighbours_Å": {"C–H": 1.08, "C–O": 1.21, "C–C": 1.35, "C–Cl": 1.72}, "neighbours": {"C1, C3, C4, C6, C8, C12, C15, C16 and C17": "1 H at 1.08 to 1.09 Å and 2 C at 1.35 to 1.45 Å (C–C–C 117 to 124°)", "C2": "2 C at 1.39 Å (119° apart) and 1 Cl at 1.72 Å", "C5, C7, C11 and C13": "3 C at 1.38 to 1.51 Å", "C9": "1 O at 1.22 Å and 2 C at 1.45 and 1.56 Å", "C10": "1 O at 1.44 Å and 3 C (2 at 1.51 and 1 at 1.56 Å)", "C14": "2 O at 1.21 and 1.37 Å and 1 C at 1.46 Å", "H1, H2, H3, H4, H5, H6, H7, H8 and H9": "1 C at 1.08 to 1.09 Å", "O1 and O3": "1 C at 1.21 to 1.22 Å", "O2": "2 C at 1.37 and 1.44 Å (112° apart)", "Cl": "1 C at 1.72 Å"}, "lowest_mixture_of_other_formulas": [{"formula": "C", "share_of_atoms": 0.55}, {"formula": "(H3O)Cl·2H2O", "space_group": "Cc", "share_of_atoms": 0.367, "formation_energy_eV_per_atom": -1.036, "structure_is_from": "the Materials Project"}, {"formula": "CH4", "space_group": "I-43m", "share_of_atoms": 0.083, "formation_energy_eV_per_atom": -0.258, "structure_is_from": "the Materials Project"}], "energy_above_that_mixture_meV_per_atom": 265}, "structure": {"cell": {"a": 8.178, "b": 8.544, "c": 10.671, "alpha": 68.53, "beta": 78.45, "gamma": 68.15}, "sites": [["C", "2i", 0.0251, 0.0719, 0.2507], ["C", "2i", 0.0737, 0.1997, 0.5385], ["C", "2i", 0.0952, 0.8088, 0.4494], ["C", "2i", 0.143, 0.944, 0.3449], ["C", "2i", 0.1416, 0.9401, 0.7358], ["C", "2i", 0.1791, 0.7219, 0.0686], ["C", "2i", 0.1923, 0.0732, 0.6328], ["C", "2i", 0.2113, 0.5604, 0.0573], ["C", "2i", 0.2366, 0.8578, 0.9613], ["C", "2i", 0.2957, 0.8253, 0.8225], ["C", "2i", 0.302, 0.5098, 0.9401], ["C", "2i", 0.3439, 0.3355, 0.9397], ["C", "2i", 0.352, 0.6349, 0.8258], ["C", "2i", 0.3757, 0.0476, 0.6462], ["C", "2i", 0.4322, 0.2872, 0.8274], ["C", "2i", 0.4401, 0.5866, 0.7134], ["C", "2i", 0.4796, 0.4129, 0.7143], ["H", "2i", 0.0635, 0.1755, 0.1691], ["H", "2i", 0.1174, 0.7529, 0.1603], ["H", "2i", 0.1721, 0.459, 0.1411], ["H", "2i", 0.188, 0.7117, 0.523], ["H", "2i", 0.2749, 0.9488, 0.3396], ["H", "2i", 0.3074, 0.2373, 0.028], ["H", "2i", 0.4631, 0.1518, 0.8293], ["H", "2i", 0.4788, 0.6833, 0.6252], ["H", "2i", 0.4531, 0.6241, 0.374], ["O", "2i", 0.2321, 0.9969, 0.971], ["O", "2i", 0.433, 0.9012, 0.7561], ["O", "2i", 0.4719, 0.1308, 0.5793], ["Cl", "2i", 0.1363, 0.3615, 0.4065]], "relaxed_in": "r²SCAN+rVV10", "before_relaxation": {"source": "a measured one from the Crystallography Open Database", "space_group": "P-1", "cell": {"a": 8.284, "b": 8.699, "c": 10.752, "alpha": 68.11, "beta": 78.9, "gamma": 68.56}, "sites": [["C", "2i", 0.0258, 0.0634, 0.2546], ["C", "2i", 0.0773, 0.2027, 0.5376], ["C", "2i", 0.0899, 0.8036, 0.4519], ["C", "2i", 0.1399, 0.935, 0.3492], ["C", "2i", 0.1405, 0.9453, 0.734], ["C", "2i", 0.1768, 0.7232, 0.0666], ["C", "2i", 0.1922, 0.0753, 0.6326], ["C", "2i", 0.2035, 0.568, 0.0551], ["C", "2i", 0.2373, 0.8564, 0.9602], ["C", "2i", 0.2913, 0.8283, 0.8217], ["C", "2i", 0.2934, 0.5181, 0.9384], ["C", "2i", 0.3325, 0.3476, 0.9381], ["C", "2i", 0.3444, 0.641, 0.8257], ["C", "2i", 0.3748, 0.047, 0.6479], ["C", "2i", 0.4201, 0.3004, 0.8276], ["C", "2i", 0.4318, 0.5936, 0.7151], ["C", "2i", 0.469, 0.4235, 0.7164], ["H", "2i", 0.0602, 0.1537, 0.1848], ["H", "2i", 0.1173, 0.7471, 0.1456], ["H", "2i", 0.1615, 0.4852, 0.1271], ["H", "2i", 0.1707, 0.7174, 0.5154], ["H", "2i", 0.2549, 0.9372, 0.3435], ["H", "2i", 0.2987, 0.2632, 0.0144], ["H", "2i", 0.4465, 0.1843, 0.8282], ["H", "2i", 0.4661, 0.6772, 0.6385], ["H", "2i", 0.4715, 0.6084, 0.3596], ["O", "2i", 0.2392, 0.989, 0.9721], ["O", "2i", 0.4292, 0.9011, 0.7573], ["O", "2i", 0.4708, 0.1275, 0.5831], ["Cl", "2i", 0.1415, 0.3623, 0.4079]]}}, "measured": ["Measured at 153 K: a = 8.284 Å, b = 8.699 Å, c = 10.752 Å, α = 68.11°, β = 78.90° and γ = 68.56° (Han et al., Chemical communications (Cambridge, England), 2020; COD 7126327). The relaxed volume is 3.8% smaller. In the measured cell, the relaxed fractional coordinates put every atom but H within 0.13 Å of its measured place, and every H within 0.27 Å. A measured place of H is often rough, above all where it was found with X-rays, which hardly see H and put it too near the atom that it is bonded to."], "notes_on_the_results": {"notes": ["DFT reaches this structure both by itself and after a learned potential has taken the relaxation's first steps. No distortion of lower symmetry was looked for, except any that an order of spins or orbitals brings, so the crystal may be unstable against one.", "The strongest bonds, judged by their lengths, form separate C₁₇H₉O₃Cl groups, and the shortest contact between those is H–O at 2.18 Å. Between atoms other than H it is C–O at 3.12 Å.", "No moments survive from a start with parallel spins.", "The band gap is indirect, from the zone-boundary point k = (0.5, 0, 0.5) to the zone-boundary point k = (0.5, 0.5, 0.5). The least direct gap lies at a point near k = (0.28, 0.55, 0.4). Here k is in the reciprocal axes of the conventional cell."]}, "run_times": {"relaxation_and_ground_state": ["The learned potential PET-MAD, first guess at the structure, which DFT may not use (60 atoms): 29 s on 4 vCPUs (Intel Xeon).", "r²SCAN+rVV10 single point, 2 runs (60 atoms, 18 k-points, spin-polarised): 9 to 15 s each on 16 vCPUs (AMD EPYC).", "r²SCAN+rVV10 relaxation, 4 runs (60 atoms): from 18 s (12 k-points, 11 steps) to 34 s (75 k-points, 2 steps) on 16 vCPUs, summing to 1.7 min.", "r²SCAN+rVV10 single point with band energies, 3 runs (60 atoms, 18 k-points): from 10 s (bands at 30 k-points) to 64 s (bands at 98 k-points) on 16 vCPUs, summing to 2.0 min.", "Together these used 68 vCPU-minutes."]}}